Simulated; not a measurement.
{"formula": "Ti5CoSn3", "space_group": "P6_3/mcm", "property": "magnetic ground state among collinear orders", "method": {"name": "r²SCAN", "program": "dft", "known_error": "On metals of V to Ni other than oxides and halides in our tests, it told rightly whether a magnet has a net moment or is an antiferromagnet in 82 of 96, made strong magnets' net moments 14% too large on average, and gave moments to 13 of 22 that have no magnetic order. Its competing phases and elements may have used any of our builds. Put on one zero, their energies agreed within 0.13 meV per atom in nine of ten, but about one magnetic run in fifty ended in another state."}, "notes": ["The moments are spins alone, and a site's is that within a sphere whose radius is about 0.4 of its atom's shortest bond.", "A label such as Ti1 counts that element's sites, in the structure's order.", "The values with spin–orbit coupling rest on a further run, with no atom moved and the spins started along c. All the others leave it out.", "The polarisation is averaged over about 0.1 eV.", "Moments that are too large can reverse the polarisation's sign, as they do in iron.", "r²SCAN puts the magnetic metals Cr, Fe and Co too low in energy beside many of their compounds, so one that has been made can seem unstable, most of all where that element is among its competing phases.", "In our tests r²SCAN made most magnetic metals' net moments too large, a few by over half. A weak moment can be several times too large, and even a large one may not be real."], "caution": "Some of these results are doubtful; see the notes after them.", "values": {"magnetic_order": "ferrimagnetic", "kind_of_order_is_decided_in_this_method": true, "net_moment_μB_per_formula_unit": 0.35, "magnetisation_T": 0.026, "site_moments_μB": {"Ti1": -0.11, "Ti2": -0.26, "Co": 1.68, "Sn": 0.04}, "spin_polarisation_at_fermi_level_percent": 0, "with_spin_orbit": {"sizes_of_spin_moments_μB": {"Ti": 0.23, "Co": 1.67}, "net_spin_moment_μB_per_formula_unit": 0.18}, "without_it_on_the_same_k_points": {"sizes_of_spin_moments_μB": {"Ti": 0.23, "Co": 1.67}, "net_spin_moment_μB_per_formula_unit": 0.19}, "list_of_orders": [{"order": "parallel spins on Co", "energy_meV_per_magnetic_atom": 0}, {"order": "spins opposed in none of the Co–Co pairs at 2.74 Å and 2/3 at 8.19 Å", "energy_meV_per_magnetic_atom": 11.5}, {"order": "spins opposed in half of the Co–Co pairs at 2.74 Å and 2/3 at 8.19 Å", "energy_meV_per_magnetic_atom": 19.9}, {"order": "spins opposed in half of the Co–Co pairs at 2.74 Å and none at 8.19 Å", "energy_meV_per_magnetic_atom": 32}, {"order": "spins opposed in all of the Co–Co pairs at 2.74 Å and none at 8.19 Å", "energy_meV_per_magnetic_atom": 35}]}, "structure": {"cell": {"a": 8.186, "c": 5.485}, "sites": [["Ti", "4d", "1/3", "2/3", 0], ["Ti", "6g", 0.2552, 0, 0.25], ["Co", "2b", 0, 0, 0], ["Sn", "6g", 0.6095, 0, 0.25]], "relaxed_in": "r²SCAN", "starting_structure": "a calculated one from the Materials Project"}, "ground_state": {"method": "r²SCAN", "program": "dft", "energy_above_hull_meV_per_atom": 10}, "notes_on_the_results": {"notes": ["By their coarse meshes of k-points, the list's energies can be several meV off.", "The sites' moments are largely cancelled by an opposed spin that is spread over the other atoms and between them.", "This is the lowest state found from seven collinear starts. The list's distances and energies, per Co, are from rougher runs with fewer k-points, on the structure relaxed from parallel spins. With the full k-points, and relaxed only where that promised a gain, the best other state whose large spins aren't parallel lies 12.9 meV per Co higher. The list leaves out further states, from +64 up."]}}